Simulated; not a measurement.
{"step": "SiH3Cl* → SiH3* + Cl*", "face": "δ-Ni₂Si(100)", "about": "Part of a network of reactions for the thermal atomic layer deposition of Ni2Si on itself. The slab was cut from the crystal at rev-vdW-DF2's lattice (a = 5.016, b = 3.715, c = 7.040 Å), and is 6.9 Å thick, with its lowest 44% of atoms held and Ni outermost. In rev-vdW-DF2 it had the lowest surface energy, by only 1 to 3%, of 57 endings of 9 low-index faces that aren't polar, each in its smallest cell, at chemical potentials midway between those of the film's equilibria with its two neighbouring solids. In rev-vdW-DF2's tests of this slab with Cl, CO and an adatom, a finer k-mesh than the energies' moved an energy of adsorption by up to 0.007 eV (0.5%), a wider cell (where the site was the same) by 0.009 eV (0.7%), and more held layers by 0.07 eV (5.0%), where the percentages are of those energies' mean size. The film is taken to be this form of the crystal, though it may grow in another, or be amorphous.", "method": "Plane-wave PAW DFT in our DFT code. rev-vdW-DF2 made the structures and vibrations, from starts that learned potentials proposed, and r²SCAN+rVV10, optB88-vdW and RPBE are single points on those structures. optB88-vdW is close kin to rev-vdW-DF2, so their agreement shows little, and RPBE has no dispersion, so it binds large fragments too weakly. A star marks what is adsorbed. Each fragment is alone in its cell on a clean face, where a film that grows is crowded and rough. Energies are electronic, with no zero-point energy unless they say so. The slab is Ni48Si24, with its lowest 32 atoms held, in a cell of 1.05 nm² by 22.5 Å, with a dipole correction. Its k-mesh is 2×2 shifted for structures and 3×3 for energies, which are extrapolated from a Gaussian smearing of 0.2 eV. Each energy had a search for lower electronic states. rev-vdW-DF2's also tested for a magnet, and the other methods have spin only where it found one. Wavenumbers are with the slab held still, so by the reduced mass the stretch of a bond to one of its atoms is too low, by up to about half where that atom is much the lighter. Reactants and products are each at their lowest found, and apart, from runs that aren't among those timed here. For a metal complex that any cycle doses, a whole silane, H2, O2, O3 and N2O, that is only among the forms in which it lands from the gas. Free molecules and solids were relaxed in rev-vdW-DF2 too, in cells and meshes of their own, and each method has one cutoff for them and the slab. Atoms count as bonded within 1.22 times the sum of their covalent radii plus 0.1 Å, and hollows of different stacking aren't told apart.", "search": "The learned potential PET-MAD began 18 scans and 40 guesses with the bonds half made, and refined the lowest, which it also tried at 24 other places. Another learned potential climbed from 32 copies of the lowest tops. DFT tried 4 of the lowest paths, and a lower one may exist. Moves between sites and conformers are taken to be faster than the step. One calculator jumped between all these structures, which is the likely cause of any warning on its trajectory's energy.", "known_errors": ["Against 15 barriers of small molecules on Ru, Rh, Ir and NiAl, derived from measurements (three are those of functionals that match molecular beams, one of them RPBE), the mean absolute error was 0.41 eV (46% of the mean size) in rev-vdW-DF2, 0.50 (55%) in r²SCAN+rVV10, 0.35 (39%) in optB88-vdW and 0.16 (18%) in RPBE. On average rev-vdW-DF2 put the 7 from the gas 0.56 eV (77%) too low, the 5 splittings on the surface 0.29 eV (31%) too low and the 3 recombinations 0.28 eV (22%) too high. In rev-vdW-DF2, 29 differences between them of over 0.2 eV (0.87 on average) were 58% off, and 86% had the right sign. So rev-vdW-DF2 missed our pass mark (0.2 eV and 25%, with differences under 50% off and 85% right in sign). RPBE met it. Trends between faces are barely tested. No measured case had a halogen, a precursor or a large ligand, or was on Mo or a silicide.", "A random 162 steps were searched again on PET-MAD alone, about three times as hard and from another seed. In rev-vdW-DF2 its top was over 0.1 eV lower (about 14% of a typical barrier) in 24, and that much higher in 11. Only 10 of the lower ones were converged saddles that lead to the products, and those were at most 0.5 eV lower.", "As a test of the program alone, VASP made r²SCAN+rVV10 single points on the same structures for 1099 steps of smaller fragments without spin. Its barriers differed from our DFT code's by a mean 0.004 eV (0.6% of their mean size), and by at most 0.03."], "outcome": "The top is a saddle that was converged on DFT's forces, with a negative curvature along its mode. DFT relaxations from its two sides gave the structures before and after it. Those could stop at 0.05 eV/Å, so either may be a shelf and no true minimum.", "top_above_the_reactants_eV": {"rev-vdW-DF2": 0.6, "r²SCAN+rVV10": 0.62, "optB88-vdW": 0.64, "RPBE": 0.66, "range": "0.06 eV, 10% of their mean size (0.04 eV without RPBE)"}, "top_above_the_free_molecule_eV": {"rev-vdW-DF2": -1.24, "r²SCAN+rVV10": -1.5, "optB88-vdW": -1.06, "RPBE": -0.4, "range": "1.10 eV, 105% of their mean size (0.44 eV without RPBE)", "signs": "agree"}, "reaction_energy_eV": {"rev-vdW-DF2": -0.56, "r²SCAN+rVV10": -0.7, "optB88-vdW": -0.46, "RPBE": -0.43, "range": "0.27 eV, 50% of their mean size (0.24 eV without RPBE)", "signs": "agree"}, "rates": {"about": "By transition-state theory, at kT/h over the highest in free energy of the top and the two sides, with no tunnelling, diffusion or count of equivalent paths. Where two fragments meet, a constant is per site, and is to be multiplied by both coverages. The adsorbate's atoms vibrate harmonically on a rigid slab, with imaginary modes and those under 50 cm⁻¹ raised to that, which understates the entropy of what is loosely bound.", "°C": [200, 300, 400], "forward": {"rev-vdW-DF2_zero_point_change_to_the_top_eV": -0.03, "rev-vdW-DF2_prefactor_over_the_top_at_300_°C_per_s": "4.4e+12", "log10_rate_constant_per_s": {"rev-vdW-DF2": [6.5, 7.6, 8.4], "r²SCAN+rVV10": [6.4, 7.5, 8.3], "optB88-vdW": [6.1, 7.3, 8.1], "RPBE": [5.9, 7.1, 7.9], "range": [0.6, 0.5, 0.5], "range_without_RPBE": [0.4, 0.3, 0.3]}}, "backward": {"rev-vdW-DF2_zero_point_change_to_the_top_eV": -0.04, "rev-vdW-DF2_prefactor_over_the_top_at_300_°C_per_s": "6.3e+12", "log10_rate_constant_per_s": {"rev-vdW-DF2": [0.8, 2.9, 4.4], "r²SCAN+rVV10": [-0.9, 1.6, 3.3], "optB88-vdW": [1.5, 3.5, 4.9], "RPBE": [1.6, 3.6, 5.0], "range": [2.5, 2.0, 1.7], "range_without_RPBE": [2.4, 1.9, 1.6]}}, "from_the_gas": {"about": "Of an ideal gas that is trapped at every collision, and then either leaves or takes this step, on 15 sites a nm².", "collisions_per_site_and_s_at_10_Pa": [9900.0, 9000.0, 8300.0], "log10_chance_per_collision": {"rev-vdW-DF2": [0.0, 0.0, 0.0], "r²SCAN+rVV10": [0.0, 0.0, 0.0], "optB88-vdW": [0.0, 0.0, 0.0], "RPBE": [-0.2, -0.7, -1.1], "range": [0.2, 0.7, 1.1], "range_without_RPBE": [0.0, 0.0, 0.0]}}}, "in_rev-vdW-DF2": {"apart": {"SiH3Cl*": "Si to 2 Ni; H to 1 Ni (×2); Cl to 1 Ni", "Cl*": "Cl to 2 Ni", "SiH3*": "Si to 3 Ni; H to 1 Ni (×2)"}, "along_the_path": {"before": {"eV_against_the_top_on_the_structures_mesh": -0.62, "parting_Si1–Cl5_Å": 2.19, "bonded": "Si to 2 Ni; H to 1 Ni (×2); Cl to 1 Ni"}, "top": {"eV_against_the_top_on_the_structures_mesh": 0.0, "parting_Si1–Cl5_Å": 3.14, "bonded": "Si to 2 Ni and 1 Si; H to 1 Ni (×2); Cl to 2 Ni"}, "after": {"eV_against_the_top_on_the_structures_mesh": -0.04, "parting_Si1–Cl5_Å": 3.51, "bonded": "Si to 2 Ni and 1 Si; H to 1 Ni (×2); Cl to 2 Ni"}}, "at_the_top": {"bonds_to_the_slab_Å": {"Si1–Ni(s)": [2.18, 2.21], "Si1–Si(s)": [2.69], "H3–Ni(s)": [1.62], "H4–Ni(s)": [1.61], "Cl5–Ni(s)": [2.27, 2.33]}, "own_bonds_Å": {"Si1–H2": 1.48, "Si1–H3": 1.68, "Si1–H4": 1.68}, "bader_charge_e": -0.32, "bader_charges_e": {"Si1": 1.74, "H2": -0.6, "H3": -0.46, "H4": -0.47, "Cl5": -0.52}, "work_function_eV": {"clean": 4.95, "with_it": 4.84}, "d_band_centre_of_the_bonded_atoms_when_clean_eV": -1.48, "largest_move_of_a_slab_atom_Å": 0.43, "wavenumbers_cm-1": "51i 121 128 207 234 317 365 391 481 596 1075 1097 1507 1551 2200", "structure_Å": "Si1 0.00 0.00 1.53; H2 0.51 -0.18 2.91; H3 0.30 1.64 1.31; H4 -1.60 -0.48 1.69; Cl5 2.37 -2.05 1.71; Si(s) 0.77 -0.98 -0.86; Ni(s) 0.33 1.25 -0.26; Ni(s) -1.50 -0.66 0.09; Ni(s) 3.01 -1.37 -0.43; Ni(s) 1.28 -3.18 0.08"}}, "doubts": ["Some of these results are doubtful; see the notes after them."], "notes_on_the_results": {"doubts": ["On PET-MAD the molecule broke as it landed in 8 of 40 tries, so it probably also has a faster way to split than this one."]}, "run_times": ["a search for a fragment's poses with the learned potential PET-MAD (77 atoms): 383 s on 16 vCPUs (AMD EPYC).", "a search for a step's saddles with the learned potential PET-MAD (77 atoms): 1,248 s on 16 vCPUs (AMD EPYC).", "rev-vdW-DF2 search for a saddle and its ends in our DFT code, with the learned potential PET-MAD choosing the steps, 2 runs (77 atoms): 214 to 1,151 s each on 16 vCPUs (AMD EPYC).", "rev-vdW-DF2 relaxation of a slab in our DFT code (72 atoms): 23 s on 16 vCPUs (AMD EPYC).", "rev-vdW-DF2 single point on a slab in our DFT code, with a search for lower electronic states, 3 runs (72 to 77 atoms): 21 to 228 s each on 16 vCPUs (AMD EPYC).", "r²SCAN+rVV10 single point on a slab in our DFT code, with a search for lower electronic states, 2 runs (72 to 77 atoms): 89 to 110 s each on 16 vCPUs (AMD EPYC).", "optB88-vdW single point on a slab in our DFT code, with a search for lower electronic states, 2 runs (72 to 77 atoms): 32 to 45 s each on 16 vCPUs (AMD EPYC).", "RPBE single point on a slab in our DFT code, with a search for lower electronic states, 2 runs (72 to 77 atoms): 26 to 30 s each on 16 vCPUs (AMD EPYC).", "searches for saddles and their ends with a learned potential, and not DFT (77 atoms): 18 s on one shared H100.", "rev-vdW-DF2 force constants of an adsorbate by finite differences in our DFT code (77 atoms): 247 s on 16 vCPUs (AMD EPYC)."]}